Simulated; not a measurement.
{"formula": "Pb2Se5", "space_group": "P1", "property": "electronic permittivity and Born charges", "method": {"name": "HSE06 perturbation theory, with the ions held, on the structure from r²SCAN+rVV10", "program": "dft", "known_error": "In our tests of HSE06 on 19 crystals without moments, the electronic permittivity was typically 2% from the measured one, and at worst 35% too low."}, "notes": ["The structure's stability wasn't tested in HSE06.", "The remaining notes are on the crystal's structure and ground state.", "The ground state's two gaps alone don't show whether spin–orbit coupling has inverted the bands.", "Without spin–orbit coupling, the gap in r²SCAN+rVV10 of a compound of Pb, Bi or Po can be far wider than the real one, as it is in PbTe and Bi₂Te₃."], "caution": "Some of these results are doubtful; see the notes after them.", "values": {"electronic_permittivity": null, "refractive_index": null, "principal_refractive_indices": null, "birefringence": null, "reflectance_below_the_gap": null, "electronic_polarisability_Å3_per_formula_unit": null, "electronic_permittivity_tensor": null, "born_charges_e": null}, "structure": {"cell": {"a": 5.412, "b": 6.06, "c": 6.213, "alpha": 95.35, "beta": 94.67, "gamma": 106.42}, "sites": [["Pb", "1a", 0, 0, 0], ["Pb", "1a", 0.2205, 0.483, 0.4666], ["Se", "1a", -0.0156, -0.0627, 0.4948], ["Se", "1a", 0.1411, 0.5626, 0.99], ["Se", "1a", 0.5566, 0.5569, 0.8929], ["Se", "1a", 0.5732, 0.246, 0.2475], ["Se", "1a", 0.5778, 1.0054, 0.5402]], "relaxed_in": "r²SCAN+rVV10", "starting_structure": "a calculated one from the Alexandria database"}, "ground_state": {"method": "r²SCAN+rVV10", "program": "dft", "energy_above_hull_meV_per_atom": 88, "magnetic_order": "none"}, "notes_on_the_results": {"notes": ["The numbers that follow are only as calculated, and are too unsure to count as results. The response to a field didn't converge with the k-points of our usual mesh, and no finer one was run.", "Electronic permittivity ε∞, with the ions held: principal values of 9.31, 11.23 and 13.34, with a mean of 11.29. Well below the gap and above the vibrations, the mean gives a refractive index of 3.360, and the birefringence is 0.600.", "Born charges in e, as means over directions, with their range over an element's sites: Pb +4.24 to +4.42, Se −2.37 to −0.73.", "Where the gap without exact exchange is narrow or closed, as it is here, HSE06's electronic permittivity can be far off.", "Spin–orbit coupling may invert the bands, and these values, which leave it out, could then be far off.", "The remaining notes are on the crystal's structure and ground state.", "The crystal's relaxation moved far from the starting structure."]}, "run_times": {"this_property": ["HSE06 single point (7 atoms, 48 k-points): 28 s on 16 vCPUs (AMD EPYC).", "HSE06 DFPT permittivity and Born charges with their ground state (7 atoms, 48 k-points): 15 min on 16 vCPUs (AMD EPYC).", "Together these used 4.1 vCPU-hours."]}}